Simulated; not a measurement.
{"formula": "C10H8MnN14", "space_group": "P-1", "property": "band gap and magnetic moments under pressure", "method": {"name": "r²SCAN+rVV10, from cells of slightly less and more volume with the shape and atoms relaxed, at 0 K", "program": "dft", "known_error": "In our tests of r²SCAN on nine mostly stiff crystals without moments, the gap's dE/d ln V was on average 1.0 eV from the measured one and its dE/dP 7 meV per GPa, though a soft crystal's error per GPa can be many times that, and those tests say nothing of a magnet's slopes."}, "notes": ["Its molecules, chains or layers are only weakly bound to one another, so the modulus, and any slope per GPa, is rough.", "The remaining notes are on the crystal's structure and ground state.", "r²SCAN makes azides too stable beside N₂. So an azide can seem stable though the real one would release energy by giving off N₂.", "Without a U, the gap in r²SCAN+rVV10 of a compound with moments on an open d shell can be several times too narrow.", "r²SCAN+rVV10 can choose the wrong magnetic order, or give one to a crystal that really has none."], "values": {"gap_slope_with_pressure_meV_per_GPa": -103, "gap_slope_with_log_volume_eV": 1.47, "least_direct_gap_slope_with_log_volume_eV": 1.54, "log_moment_slope_with_log_volume": -0.03, "hydrostatic_bulk_modulus_GPa": 14.2}, "structure": {"cell": {"a": 8.172, "b": 8.155, "c": 11.838, "alpha": 83.24, "beta": 69.85, "gamma": 79.85}, "sites": [["Mn", "2i", 0.0374, 0.2966, 0.4802], ["C", "2i", 0.217, 0.7923, 0.2589], ["C", "2i", 0.2894, 0.3306, 0.2154], ["C", "2i", 0.3577, 0.7609, 0.3993], ["C", "2i", 0.3579, 0.8527, 0.1709], ["C", "2i", 0.3993, 0.6699, 0.8611], ["C", "2i", 0.3985, 0.6965, 0.7424], ["C", "2i", 0.4408, 0.3433, 0.118], ["C", "2i", 0.4426, 0.2922, 0.3487], ["C", "2i", 0.4953, 0.1326, 0.7988], ["C", "2i", 0.495, 0.1795, 0.6815], ["N", "2i", 0.0367, 0.315, 0.0478], ["N", "2i", 0.0428, 0.843, 0.6347], ["N", "2i", 0.0921, 0.0348, 0.8639], ["N", "2i", 0.0951, 0.4718, 0.5834], ["N", "2i", 0.105, 0.9669, 0.6022], ["N", "2i", 0.1133, 0.4424, 0.6803], ["N", "2i", 0.1043, 0.673, 0.9488], ["N", "2i", 0.1313, 0.4137, 0.7736], ["N", "2i", 0.1678, 0.0907, 0.57], ["N", "2i", 0.2144, 0.7478, 0.3722], ["N", "2i", 0.2223, 0.0566, 0.8687], ["N", "2i", 0.2493, 0.6584, 0.9629], ["N", "2i", 0.2884, 0.3058, 0.3295], ["N", "2i", 0.3558, 0.0701, 0.8905], ["H", "2i", 0.1003, 0.7807, 0.2386], ["H", "2i", 0.1637, 0.3387, 0.2019], ["H", "2i", 0.2773, 0.7086, 0.7217], ["H", "2i", 0.3539, 0.89, 0.081], ["H", "2i", 0.3508, 0.7219, 0.4914], ["H", "2i", 0.3841, 0.1685, 0.6539], ["H", "2i", 0.4351, 0.3621, 0.0273], ["H", "2i", 0.4359, 0.2704, 0.4422]], "relaxed_in": "r²SCAN+rVV10", "starting_structure": "a measured one from the Crystallography Open Database"}, "ground_state": {"method": "r²SCAN+rVV10", "program": "dft", "energy_above_hull_meV_per_atom": 376, "band_gap_eV": 1.6, "magnetic_order": "antiferromagnetic"}, "notes_on_the_results": {"notes": ["With 2% less and more volume (steps of 0.02 in ln V), and the shape and atoms relaxed, in the same magnetic order, the pressure changes by +0.31 and −0.26 GPa, which is a bulk modulus of 14.2 GPa. Each 1% of volume changes a by 0.29%, b by 0.32% and c by 0.35%, and the angles too.", "The r²SCAN+rVV10 gap changes by −31 meV when squeezed and by +28 meV when stretched, so dE/d ln V is 1.47 eV and dE/dP is −103.3 meV per GPa.", "The least direct gap changes by −32 meV when squeezed and by +30 meV when stretched, so its dE/d ln V is 1.54 eV and its dE/dP is −108.0 meV per GPa.", "The integral of the spin density's size, which is 0.15 μB per atom, changes by +0.06% when squeezed and by −0.05% when stretched, so d ln m/d ln V is −0.03."]}, "run_times": {"this_property": ["r²SCAN+rVV10 relaxation in a fixed cell, 11 runs (132 atoms, 30 k-points, spin-polarised): from 71 s (1 step) to 9.2 min (9 steps) on 16 vCPUs, summing to 51 min.", "r²SCAN+rVV10 single point with band energies, 3 runs (132 atoms, 30 k-points, bands at 21 k-points, spin-polarised): 1.8 to 4.9 min each on 16 vCPUs, summing to 8.6 min.", "Together these used 16 vCPU-hours."]}}